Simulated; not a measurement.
{"formula": "BaCrSe2F", "space_group": "P2_1/m", "property": "magnetic ordering temperature, exchange couplings and magnons", "method": {"name": "r²SCAN fit to collinear orders' energies, with a classical Monte Carlo", "program": "The DFT code and UppASD 6.0.2", "known_error": "On insulators in our tests, it came within a quarter of the measured ordering temperature for 8 of 17, and was mostly too high."}, "notes": ["These values belong to the calculated collinear order, which may well not be the real one, and another order would have others.", "The couplings are from the energies of collinear orders, with the relaxed crystal held. 15 runs were made, in cells of up to 20 atoms. The k-meshes have 18 to 36 points.", "The Curie–Weiss temperature is much rougher than an ordering temperature, and can have the wrong sign where couplings compete.", "A coupling's neighbours are the number of such pairs that an atom of its first site has, on average.", "With the same couplings, quantum spins S would have mean-field and Curie–Weiss temperatures (S + 1)/S times as large as these classical ones.", "For Cr, Mn, Fe and Ni, r²SCAN's couplings are about 1.2 to 2.2 times too strong (judging by Alaei et al., arXiv:2504.15764). Classical spins order too low, which partly hides that in the temperature.", "The remaining notes are on the crystal's structure and ground state.", "r²SCAN can choose the wrong magnetic order, or give one to a crystal that really has none."], "caution": "Some of these results are doubtful; see the notes after them.", "values": {"curie_temperature_K": null, "mean_field_temperature_K": 221, "curie_weiss_temperature_K": 221, "model_keeps_the_order": true, "magnon_bandwidth_meV": 59, "mean_spins_with_what_they_induce_μB": {"Cr": 3.0}, "chief_couplings": [{"pair": "Cr–Cr", "distance_Å": 3.71, "neighbours": 2, "J_meV": 13.7}, {"pair": "Cr–Cr", "distance_Å": 3.95, "neighbours": 2, "J_meV": 14.4}, {"pair": "Cr–Cr", "distance_Å": 7.07, "neighbours": 2, "J_meV": 0.4}]}, "structure": {"cell": {"a": 7.198, "b": 3.954, "c": 8.444, "beta": 106.55}, "sites": [["Ba", "2e", 0.1856, 0.25, 0.3118], ["Cr", "2e", 0.3298, 0.25, 0.8355], ["Se", "2e", 0.6629, 0.25, 0.3621], ["Se", "2e", 0.6896, 0.25, 0.9678], ["F", "2e", 0.0448, 0.25, 0.7544]], "relaxed_in": "r²SCAN", "starting_structure": "a calculated one from the Alexandria database"}, "ground_state": {"method": "r²SCAN", "program": "dft", "energy_above_hull_meV_per_atom": 31, "magnetic_order": "ferromagnetic", "kind_of_order_is_decided_in_this_method": false}, "notes_on_the_results": {"notes": ["They are fitted to E = −Σ J e·e over pairs of unit vectors, so a positive J favours parallel spins. There are 6 couplings, out to 7.2 Å, which take in those of longer bonds. Of the couplings, 3 are too small to tell from none, and taken as none. The fit has no separate term for one bond within that reach, at 6.71 Å, so its coupling is either missing or taken in by others. The fit misses the energies by 0.19 meV per spin, where those energies span 43 meV per spin.", "All of one atom's couplings add up to: Cr +57.1 meV.", "In the model this order is stable against every small turn, so no spiral, canting or other order lies lower.", "In a classical Monte Carlo (UppASD) it orders at 41 K, against 221 K in mean field. Its couplings of over a twentieth of the strongest join the spins only into chains. The Monte Carlo's figure then rests on what little holds the order together, and on the shape of the sample that was simulated, so it isn't given as a value. Whether and where the real crystal orders would also depend on quantum fluctuations and on the anisotropy, which is left out.", "The magnons are from linear spin-wave theory without anisotropy, and some spins twist almost freely, at least in one direction, so no stiffness is given for the long waves.", "The remaining notes are on the crystal's structure and ground state.", "The magnetic order is undecided, since the lowest states are too close to rank with confidence.", "The gap depends on the order: in r²SCAN and on the same k-points, another state, with opposed spins and no net moment, has a gap that is 0.06 eV wider.", "Without a U, the gap in r²SCAN of a compound with moments on an open d shell can be several times too narrow."]}, "run_times": {"this_property": ["r²SCAN single point, 13 runs (spin-polarised): from 17 s (10 atoms, 36 k-points) to 33 s (20 atoms, 24 k-points) on 4 vCPUs, summing to 5.7 min.", "r²SCAN single point, 2 runs (20 atoms, spin-polarised): 12 s (24 k-points) and 13 s (3×3×3 k-mesh) on 16 vCPUs (AMD EPYC).", "UppASD, classical Heisenberg Monte Carlo temperature scan with the model's ground state and spin waves (2 spins and 6 couplings per cell, supercells of some thousands of spins): 25 s on 16 vCPUs (AMD EPYC).", "Together these used 36 vCPU-minutes."]}}